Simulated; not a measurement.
{"material": "amorphous Ge₃₈Sb₃₀S₂₆Te₆", "family": "selector and phase-change alloys", "design": {"base": "Ge", "second": "Te", "second_percent": 6, "third": "Sb", "third_percent": 30, "fourth": "S", "fourth_percent": 26}, "nominal_atomic_percent": {"Ge": 38.0, "S": 26.0, "Sb": 30.0, "Te": 6.0}, "method": "One cell of this glass, which learned potentials quenched from the melt and DFT then relaxed. One cell's values scatter about the glass's. The melts were cooled under a load, which was chosen to bring six trial glasses near their measured densities. So fast a quench leaves more disorder than a real glass has, and the composition may really crystallise or unmix. VASP then calculated the cells in r²SCAN+rVV10 at one k-point, without spin. A cell counts as relaxed if no force is over 0.15 eV/Å. A learned potential proposes how the ions follow a strain or a field, and directions in which it slides are pinned. That can leave one cell's modulus a fifth too high. The moduli are Voigt's averages, an upper bound. Neighbours are counted within 0.4 Å of the sum of their covalent radii but not across four-membered rings, and their means are over the atoms. The mean bond length averages each kind of bond's median. The formation energy is from the elements' crystals and molecules, whose runs had their own cutoff and k-meshes, with no correction. The electrons' responses are plain r²SCAN's. The spectrum is of independent electrons on a finer mesh, with the empty bands raised by HSE06's shift. Tauc's line is fitted where α is 100,000 to 400,000 per cm. The index is at 1550 nm, from that spectrum alone. The index leaves out the defects' absorption, below the Tauc gap or under 0.25 eV in r²SCAN. A nearly gapless cell's index can be a fifth from the others'.", "check_against_measurements": {"summary": "Against measurements on chalcogenide films and glasses, this method's mean error, and its root-mean-square error in a change, were: density 3% low and 4% (32 cases, and 1 with no value); Young's modulus 14% low and 20% (32 cases); index 7% high and 11% (18 cases); dielectric constant κ 4% high and 24% (8 cases, and 2 with no value); Tauc gap 22% low and 29% (27 cases). Over amorphous materials of all sorts, they were 1% high and 2% for 50 bond lengths, and 1% high and 13% for 53 coordination numbers. Between like materials the Tauc gap did no better than predicting no change. There were too few cases to judge dielectric constant κ. No formation energy or thermal conductivity was compared.", "properties": {"density": {"bar": "met", "least_change_taken_as_resolved": "10%"}, "Young's modulus": {"bar": "missed, with an error in a change of 20%, against a bar of 13% and 44% for predicting no change", "least_change_taken_as_resolved": "22%"}, "refractive index": {"bar": "missed, with an error in a change of 11%, against a bar of 3.5% and 22% for predicting no change", "least_change_taken_as_resolved": "13%"}, "mean bond length": {"bar": "missed, with an error in a change of 2.7% among films, against a bar of 2% and 22% for predicting no change", "least_change_taken_as_resolved": "4%"}, "mean coordination number": {"bar": "missed, with an error in a change of 13% (15% among films), against a bar of 10% and 69% for predicting no change", "least_change_taken_as_resolved": "17%"}}, "failed": {"Tauc gap, between like materials": "an error in a change of 29%, against a bar of 9% and 24% for predicting no change"}}, "atoms_in_the_cell": {"Ge": 38, "S": 26, "Sb": 30, "Te": 6}, "density_g_per_cm3": 4.924, "youngs_modulus_gpa": 39.257, "mean_coordination": 3.12, "mean_bond_length_angstrom": 2.576, "formation_energy_ev_per_atom": -0.012, "refractive_index": 4.739, "tauc_gap_ev": 0.338, "bulk_modulus_gpa": 26.366, "shear_modulus_gpa": 15.68, "hse06_gap_between_levels_at_gamma_ev": 0.82, "failures": ["It gave no response to a field. Its ε∞ was very uneven or far too large, as a level in the gap can make it, and is left out."], "structure_from_the_learned_potential": {"cubic_cell_side_angstrom": 13.816, "positions_angstrom": {"Ge": [[1.558, 11.461, 8.69], [3.329, 4.607, 12.485], [7.462, 11.919, 3.856], [11.146, 6.94, 3.358], [10.673, 3.458, 7.523], [0.636, 8.018, 2.042], [6.728, 3.983, 12.269], [12.094, 8.433, 5.169], [5.111, 5.406, 3.393], [13.122, 5.934, 2.103], [3.231, 8.862, 13.176], [13.524, 2.894, 13.048], [3.201, 3.952, 2.809], [12.651, 5.165, 13.586], [0.669, 3.984, 2.923], [11.84, 3.86, 9.63], [1.98, 8.098, 9.297], [5.232, 1.155, 7.63], [11.989, 7.745, 7.595], [5.254, 10.716, 1.691], [13.571, 9.392, 0.196], [8.409, 1.1, 5.212], [0.01, 11.249, 10.953], [10.316, 5.423, 10.805], [8.181, 0.967, 2.735], [4.329, 12.759, 6.944], [7.124, 9.5, 4.097], [10.74, 11.092, 7.763], [11.474, 11.277, 12.222], [2.324, 2.191, 5.847], [0.386, 6.729, 7.958], [1.117, 9.045, 11.802], [5.796, 1.022, 1.821], [5.21, 9.899, 7.142], [0.359, 11.531, 4.537], [11.971, 2.083, 11.298], [2.31, 13.573, 5.777], [2.536, 1.241, 0.087]], "S": [[1.873, 12.935, 3.661], [8.99, 12.639, 2.452], [7.927, 8.363, 2.357], [9.933, 2.073, 1.884], [0.505, 12.49, 6.742], [8.284, 9.045, 5.948], [10.968, 5.436, 6.544], [5.521, 5.835, 13.17], [2.845, 9.646, 7.755], [4.804, 3.277, 11.182], [12.65, 10.017, 8.313], [6.544, 0.334, 13.526], [3.773, 3.235, 0.709], [3.217, 10.752, 0.686], [1.663, 2.385, 12.041], [11.735, 12.733, 0.088], [5.44, 12.694, 3.009], [6.029, 8.115, 8.507], [12.201, 12.28, 3.891], [7.716, 12.847, 5.885], [3.389, 6.371, 9.843], [2.594, 7.215, 1.027], [3.819, 2.223, 4.135], [3.136, 13.04, 8.965], [1.264, 12.473, 12.426], [7.526, 8.637, 12.8]], "Sb": [[11.181, 7.852, 10.261], [4.889, 11.144, 11.602], [5.055, 7.518, 1.827], [13.574, 6.675, 11.525], [6.634, 0.414, 9.767], [8.887, 10.029, 9.494], [11.06, 8.828, 13.287], [10.015, 4.624, 13.301], [6.373, 11.402, 9.158], [8.352, 2.865, 8.691], [0.547, 4.672, 9.598], [4.517, 9.334, 3.992], [7.448, 6.9, 6.852], [0.144, 12.003, 0.766], [9.152, 5.338, 4.398], [4.753, 4.992, 8.254], [3.125, 2.644, 8.318], [11.026, 3.282, 3.67], [10.512, 13.578, 8.742], [4.67, 0.233, 11.944], [6.769, 2.912, 6.314], [4.802, 6.599, 5.775], [9.337, 12.338, 11.158], [0.912, 8.912, 4.63], [7.138, 11.027, 13.371], [10.279, 9.213, 2.208], [11.004, 1.373, 5.852], [5.453, 7.878, 11.706], [0.069, 3.478, 5.453], [10.616, 10.716, 5.044]], "Te": [[1.459, 5.898, 5.718], [9.602, 1.924, 12.27], [7.812, 5.341, 9.995], [13.038, 0.221, 9.812], [0.036, 1.76, 1.604], [7.18, 4.234, 2.428]]}}, "structure_relaxed_by_dft": {"cubic_cell_side_angstrom": 13.928, "positions_angstrom": {"Ge": [[1.72, 11.328, 8.69], [3.386, 4.64, 12.542], [7.49, 12.003, 3.916], [11.208, 6.881, 3.407], [10.725, 3.454, 7.627], [0.568, 8.1, 2.123], [6.838, 4.21, 12.42], [12.047, 8.468, 5.222], [5.055, 5.364, 3.463], [13.271, 5.939, 2.16], [3.165, 9.057, 13.364], [13.702, 2.904, 13.114], [3.205, 3.88, 2.784], [12.872, 5.207, 13.688], [0.666, 3.934, 2.963], [12.039, 3.975, 9.658], [2.276, 8.291, 9.243], [5.337, 1.134, 7.626], [12.14, 8.024, 7.751], [5.222, 10.827, 1.753], [13.617, 9.442, 0.221], [8.485, 1.103, 5.284], [13.679, 11.498, 11.033], [10.478, 5.531, 10.858], [8.257, 0.965, 2.79], [4.464, 12.796, 6.928], [7.222, 9.552, 4.058], [10.661, 11.132, 7.874], [11.503, 11.401, 12.445], [2.395, 2.099, 5.827], [0.478, 7.002, 7.993], [1.034, 9.296, 12.005], [5.876, 1.021, 1.811], [5.433, 10.02, 7.122], [0.297, 11.632, 4.627], [12.098, 2.19, 11.357], [2.43, 13.586, 5.745], [2.587, 1.216, 0.072]], "S": [[1.85, 12.937, 3.646], [9.017, 12.724, 2.506], [8.113, 8.667, 2.199], [10.023, 2.077, 1.945], [0.643, 12.535, 6.755], [8.438, 8.886, 5.806], [11.055, 5.381, 6.567], [5.456, 5.947, 13.275], [3.109, 9.715, 7.488], [4.975, 3.348, 11.295], [12.725, 10.254, 8.245], [6.652, 0.218, 13.636], [3.823, 3.226, 0.674], [3.187, 10.97, 0.728], [1.709, 2.354, 12.102], [11.684, 12.794, 0.272], [5.485, 12.819, 3.045], [6.133, 8.187, 8.48], [12.206, 12.375, 4.06], [7.78, 12.955, 5.947], [3.481, 6.358, 9.739], [2.587, 7.388, 1.107], [3.826, 2.091, 4.032], [3.201, 13.044, 8.911], [1.062, 12.543, 12.65], [7.46, 8.748, 12.799]], "Sb": [[11.447, 7.959, 10.478], [4.895, 11.289, 11.676], [4.996, 7.506, 1.931], [13.867, 6.774, 11.685], [6.796, 0.349, 9.791], [8.897, 10.033, 9.731], [11.079, 8.875, 13.417], [10.203, 4.845, 13.397], [6.424, 11.452, 9.25], [8.382, 3.012, 8.841], [0.639, 4.861, 9.608], [4.582, 9.394, 4.069], [7.43, 6.847, 6.866], [13.921, 12.065, 0.904], [9.23, 5.307, 4.539], [4.827, 4.88, 8.238], [3.154, 2.568, 8.319], [11.118, 3.27, 3.763], [10.4, 13.608, 8.924], [4.837, 0.298, 11.959], [6.902, 2.976, 6.368], [4.717, 6.549, 5.822], [9.301, 12.385, 11.393], [0.764, 8.986, 4.691], [7.101, 11.144, 13.542], [10.513, 9.227, 2.291], [11.076, 1.358, 5.976], [5.32, 8.049, 11.826], [0.125, 3.382, 5.523], [10.569, 10.794, 5.121]], "Te": [[1.322, 5.941, 5.709], [9.754, 2.116, 12.406], [7.96, 5.573, 10.055], [13.002, 0.207, 9.869], [0.067, 1.713, 1.558], [7.239, 4.339, 2.471]]}}, "run_times": ["melt and quench on a learned NEP in LAMMPS, and an anneal on PET-MAD-S 1.6, 6 runs (100 atoms): 1,147 to 1,517 s each on 4 vCPUs (AMD EPYC).", "r²SCAN+rVV10 relaxation in VASP, 6 runs (100 atoms): 734 to 1,923 s each on 16 vCPUs (AMD EPYC, Intel Xeon).", "r²SCAN response to a field in VASP, 3 runs (100 atoms): 2,857 to 3,993 s each on 16 vCPUs (AMD EPYC).", "r²SCAN+rVV10 force constants in VASP, 3 runs (100 atoms): 442 to 590 s each on 16 vCPUs (AMD EPYC, Intel Xeon).", "r²SCAN+rVV10 elastic constants in VASP, 6 runs (100 atoms): 628 to 1,182 s each on 16 vCPUs (AMD EPYC, Intel Xeon).", "HSE06 levels in VASP, 4 runs (100 atoms): 149 to 202 s each on 16 vCPUs (AMD EPYC, Intel Xeon).", "r²SCAN optical spectrum in VASP, 4 runs (100 atoms): 382 to 775 s each on 16 vCPUs (AMD EPYC, Intel Xeon).", "r²SCAN response to a field in VASP, with no result: 79 s on 16 vCPUs (Intel Xeon)."]}